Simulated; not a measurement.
{"material": "amorphous SiO₂/largely crystalline HfO₂ with an oxide layer of 50% Gd and 50% Zr", "family": "dipole layers between amorphous silica and largely crystalline hafnia", "design": {"dopant": "Gd", "codopant": "Zr", "share": 50}, "added_cations_1e14_per_cm2": {"Gd": 3.63, "Zr": 3.63}, "method": "Learned potentials made this structure. NEP89 quenched the two films, and PET-MAD relaxed them, and then, with every mass set to 25 u, melted the middle of the stack at 5000 K, held it at 3200 K for 4.5 ps, cooled it to 1400 K in 9 ps and then to 100 K, and relaxed it. r²SCAN in VASP at 420 eV (PAW, Γ point, dipole correction) then relaxed it for up to 12 steps, towards 0.12 eV/Å. Atoms tagged 0 stayed where the potentials put them, and those tagged 2 moved as one body. A threshold shift is the vacuum step of a blank, which is the same stack with a layer of HfO₂, less this stack's. The learned potential is poor for open 4f shells, so it melted Y in place of Gd, and only the DFT relaxation tells the two apart. There Gd is trivalent, with its 4f electrons held in the core, so their levels are left out of the gap. Our DFT code has no PAW file of Eu, Gd or Yb with 4f in the core, so VASP calculated these cells. The undoped ones are our DFT code's.", "check_against_measurements": "This method missed its check: for six elements, differences between mean shifts were 0.32 V off, where 0.25 was allowed and predicting no change gives 0.44. That supports a large change's direction, and not its size. The other quantities are unchecked. Measured with Gd alone, in other stacks: about −0.35 V from a cap of unknown dose, though +0.11 V without the gate's silicon overlayer (Caraveo-Frescas et al., Applied Physics Letters, 2012). No measured shift was compared for Zr.", "limits": "There is no silicon channel, gate metal or fixed charge, and the layer was put at the interface by hand. The potentials have no explicit long-range electrostatics. PET-MAD's energies favour large dipoles more than r²SCAN's do, so it probably exaggerates differences between layers. The slab's free faces can set its gap. The melt's height is fixed by an assumed volume for each oxide, which the added thickness mostly repeats.", "note": "This is one small glass. Its step scatters from glass to glass by 0.6 to 1.2 V, depending on the layer, so only the mean of many is a prediction. A state's shares are of its weight inside VASP's PAW spheres, and another division would give other shares.", "zero_of_the_shifts": "The blank only adds HfO₂ to HfO₂, which should shift nothing, yet its vacuum step lies 0.26 ± 0.05 V from that of the stack with no layer, for an unknown cause. So the zero of these shifts is unsure by about that much, and those from the blank were mostly more negative than the measured ones. This layer's mean shift is negative from the blank and positive from the stack with no layer, so the calculation doesn't show which way it moves a threshold.", "threshold_shift_of_all_cells_V": {"mean": -0.202, "standard_error": 0.063, "cells": 128, "mean_from_the_stack_with_no_layer": 0.063}, "r2SCAN": {"vacuum_step_hafnia_less_silica_eV": -1.122, "slab_gap_eV": 4.036, "highest_filled_state_shares": {"Si": 0.0, "O": 0.95, "Hf": 0.02, "Zr": 0.02, "Gd": 0.01}, "lowest_empty_state_shares": {"Si": 0.0, "O": 0.14, "Hf": 0.85, "Zr": 0.01, "Gd": 0.0}, "threshold_shift_V": -0.744, "largest_force_left_eV_per_angstrom": 0.093, "dopants": {"Gd": {"effective_coordination_number": 5.06, "oxygen_bond_angstrom": 2.276, "share_of_its_oxygens_on_Si": 0.72, "share_of_its_oxygens_on_Hf": 0.22}, "Zr": {"effective_coordination_number": 6.11, "oxygen_bond_angstrom": 2.129, "share_of_its_oxygens_on_Si": 0.41, "share_of_its_oxygens_on_Hf": 0.59}}, "Si_O_Si_bridges": 41, "oxygens_on_one_Si": 14, "O_O_bonds": 0}, "structure_from_the_learned_potentials": {"cell_angstrom": [10.5, 10.5, 29.0], "elements": "Si O O O O Si O Si O O O O O O O O Si O O O O Si Si O Si Si Si Si O O O O O O O O O Si O O O Si Si O O O Si O Si Si Si Si O O Si O O O O O O O Si Si O O Si Si O Si O O O O O O O Hf O O O O O O Hf Hf Hf Hf Hf Hf Hf O O Hf Hf Hf Hf Hf Hf Hf Hf Hf Hf O O O O O Hf O O O Hf O O Hf O O O O O O O O O O O O O Hf O O Hf O O O O O Hf O O O O O O O O Zr Gd Gd O Zr O O Zr O O Zr Gd O O O O O O Gd", "tags": "0000011001100101111111111000100010000001101111100111010010010100111111102211121211121211122221211111122122122111212211122212221222112222111221121111111111111111111111", "positions_angstrom": [[9.438, 1.567, 7.326], [3.667, 6.087, 7.485], [10.252, 8.343, 5.706], [7.912, 2.169, 7.479], [0.241, 3.894, 8.607], [0.857, 9.429, 10.745], [0.534, 8.682, 17.945], [0.986, 3.529, 7.234], [6.335, 0.138, 7.24], [6.309, 6.746, 12.075], [6.671, 0.619, 11.611], [3.45, 8.221, 9.009], [4.907, 9.695, 5.349], [1.097, 2.258, 10.872], [9.073, 8.654, 8.205], [0.411, 4.749, 11.055], [3.29, 5.539, 12.982], [6.431, 3.14, 11.303], [0.216, 8.057, 10.216], [4.24, 1.453, 11.177], [3.233, 8.793, 14.635], [5.007, 7.209, 11.137], [7.994, 3.448, 11.581], [4.433, 5.286, 14.102], [9.926, 4.84, 9.713], [6.342, 1.71, 7.596], [2.511, 9.424, 8.419], [1.383, 8.343, 5.909], [1.485, 9.193, 12.191], [2.467, 2.821, 7.356], [5.47, 8.047, 7.289], [5.261, 2.635, 6.78], [8.487, 4.449, 10.378], [9.355, 0.16, 6.545], [1.267, 4.969, 6.56], [10.402, 2.577, 6.47], [9.43, 6.233, 8.946], [3.481, 10.419, 5.76], [10.253, 1.352, 8.72], [1.91, 10.136, 9.727], [5.336, 6.697, 9.594], [2.72, 5.62, 6.239], [1.868, 2.395, 14.609], [8.124, 7.938, 10.561], [5.984, 1.742, 9.176], [3.796, 6.303, 11.669], [1.236, 3.569, 11.858], [7.583, 8.795, 5.96], [6.082, 9.27, 6.425], [5.749, 1.738, 10.79], [6.686, 10.421, 13.064], [9.296, 7.731, 9.48], [2.229, 6.995, 5.475], [10.141, 10.481, 10.935], [9.071, 9.065, 6.616], [2.196, 9.582, 5.19], [0.767, 8.295, 15.168], [1.453, 8.596, 7.515], [3.56, 4.339, 5.572], [4.742, 8.754, 11.367], [3.37, 10.364, 7.401], [9.007, 2.17, 11.214], [4.518, 7.212, 8.298], [3.714, 2.834, 6.259], [8.183, 3.746, 13.174], [8.821, 6.88, 12.959], [2.22, 7.567, 14.916], [7.685, 7.579, 12.089], [0.707, 1.879, 15.634], [10.225, 1.509, 10.366], [0.785, 2.921, 13.347], [3.457, 1.497, 5.33], [0.296, 9.798, 21.783], [3.8, 2.024, 21.991], [0.375, 6.121, 17.962], [10.101, 0.002, 14.344], [9.04, 0.607, 19.87], [7.299, 0.551, 23.372], [8.342, 6.324, 16.234], [7.295, 9.797, 21.785], [3.614, 3.427, 17.883], [5.534, 9.022, 20.093], [2.192, 3.274, 20.081], [5.547, 6.958, 23.803], [7.255, 4.719, 19.72], [3.798, 0.55, 23.371], [9.041, 2.084, 18.462], [7.463, 9.702, 19.678], [2.051, 7.206, 18.377], [2.047, 8.389, 22.268], [9.048, 3.142, 22.287], [9.046, 4.516, 23.757], [2.049, 1.701, 23.807], [9.152, 7.321, 17.665], [5.548, 8.388, 22.268], [0.266, 9.889, 19.644], [2.058, 1.93, 18.36], [5.551, 2.442, 17.811], [5.428, 7.501, 17.869], [3.726, 4.622, 19.676], [3.688, 9.919, 19.676], [7.297, 5.808, 23.382], [3.797, 5.808, 23.382], [3.691, 8.578, 18.158], [9.047, 6.957, 23.803], [5.546, 9.762, 23.735], [2.593, 3.648, 15.295], [2.045, 4.516, 23.756], [5.549, 3.14, 22.288], [7.372, 3.35, 18.242], [4.196, 1.111, 18.76], [1.944, 0.597, 19.851], [0.297, 5.807, 23.381], [5.453, 3.446, 20.062], [3.796, 4.548, 21.802], [0.298, 0.551, 23.371], [0.204, 0.768, 18.037], [5.48, 1.305, 16.186], [7.332, 8.182, 18.312], [0.296, 4.549, 21.801], [5.547, 4.516, 23.756], [7.298, 4.55, 21.802], [2.0, 8.564, 20.115], [0.298, 2.026, 21.992], [9.05, 9.761, 23.736], [2.046, 6.957, 23.801], [2.854, 1.176, 14.158], [3.798, 7.272, 21.986], [0.296, 7.271, 21.984], [9.048, 8.387, 22.268], [1.981, 5.831, 19.906], [0.31, 3.241, 18.282], [2.049, 3.14, 22.288], [9.048, 1.7, 23.809], [7.297, 7.271, 21.985], [7.3, 2.026, 21.993], [8.622, 1.69, 16.45], [2.462, 0.333, 16.823], [0.178, 4.801, 19.562], [5.55, 1.701, 23.81], [2.049, 9.763, 23.736], [3.751, 5.961, 18.127], [9.158, 8.584, 20.11], [3.793, 9.796, 21.783], [7.511, 0.677, 14.252], [5.664, 3.965, 16.305], [2.12, 6.504, 13.669], [4.088, 10.383, 15.631], [3.536, 10.274, 12.299], [10.115, 8.616, 13.386], [8.849, 5.879, 19.286], [3.886, 4.936, 16.19], [9.064, 3.425, 20.178], [5.448, 6.526, 16.184], [7.29, 0.013, 16.297], [5.22, 10.276, 13.727], [8.956, 9.331, 16.595], [0.396, 10.249, 16.204], [9.288, 2.054, 14.358], [2.648, 4.181, 12.318], [5.667, 9.256, 16.459], [7.024, 0.691, 18.303], [7.573, 9.034, 12.885], [5.855, 6.054, 19.358], [2.531, 6.728, 16.246], [6.845, 5.405, 14.979]]}, "structure_after_r2SCAN": {"cell_angstrom": [10.5, 10.5, 29.0], "elements": "Si O O O O Si O Si O O O O O O O O Si O O O O Si Si O Si Si Si Si O O O O O O O O O Si O O O Si Si O O O Si O Si Si Si Si O O Si O O O O O O O Si Si O O Si Si O Si O O O O O O O Hf O O O O O O Hf Hf Hf Hf Hf Hf Hf O O Hf Hf Hf Hf Hf Hf Hf Hf Hf Hf O O O O O Hf O O O Hf O O Hf O O O O O O O O O O O O O Hf O O Hf O O O O O Hf O O O O O O O O Zr Gd Gd O Zr O O Zr O O Zr Gd O O O O O O Gd", "tags": "0000011001100101111111111000100010000001101111100111010010010100111111102211121211121211122221211111122122122111212211122212221222112222111221121111111111111111111111", "positions_angstrom": [[9.438, 1.567, 7.326], [3.667, 6.087, 7.485], [10.252, 8.343, 5.706], [7.912, 2.169, 7.479], [0.241, 3.894, 8.607], [0.87, 9.413, 10.742], [0.779, 8.72, 17.641], [0.986, 3.529, 7.234], [6.335, 0.138, 7.24], [6.304, 6.679, 12.003], [6.75, 0.583, 11.421], [3.45, 8.221, 9.009], [4.907, 9.695, 5.349], [1.152, 2.275, 10.745], [9.073, 8.654, 8.205], [0.41, 4.771, 11.013], [3.33, 5.58, 12.75], [6.467, 3.11, 11.308], [0.221, 8.052, 10.199], [4.267, 1.469, 11.154], [3.436, 8.764, 14.344], [5.073, 7.238, 11.034], [8.024, 3.448, 11.524], [4.505, 5.359, 13.827], [9.928, 4.844, 9.679], [6.342, 1.71, 7.596], [2.511, 9.424, 8.419], [1.383, 8.343, 5.909], [1.506, 9.119, 12.162], [2.467, 2.821, 7.356], [5.47, 8.047, 7.289], [5.261, 2.635, 6.78], [8.486, 4.399, 10.283], [9.355, 0.16, 6.545], [1.267, 4.969, 6.56], [10.402, 2.577, 6.47], [9.43, 6.233, 8.946], [3.481, 10.419, 5.76], [10.253, 1.352, 8.72], [1.926, 10.132, 9.732], [5.405, 6.672, 9.522], [2.72, 5.62, 6.239], [2.079, 2.408, 14.416], [8.153, 7.903, 10.556], [5.962, 1.792, 9.146], [3.749, 6.469, 11.485], [1.345, 3.598, 11.695], [7.583, 8.795, 5.96], [6.082, 9.27, 6.425], [5.766, 1.738, 10.746], [6.788, 10.432, 12.888], [9.309, 7.727, 9.464], [2.229, 6.995, 5.475], [10.174, 10.484, 10.927], [9.071, 9.065, 6.616], [2.196, 9.582, 5.19], [0.984, 8.326, 15.012], [1.453, 8.596, 7.515], [3.56, 4.339, 5.572], [4.978, 8.802, 11.237], [3.37, 10.364, 7.401], [9.084, 2.181, 11.256], [4.518, 7.212, 8.298], [3.714, 2.834, 6.259], [8.26, 3.844, 13.079], [8.682, 6.776, 13.005], [2.394, 7.57, 14.666], [7.652, 7.544, 12.051], [0.906, 1.93, 15.44], [10.264, 1.504, 10.353], [0.984, 2.975, 13.192], [3.457, 1.497, 5.33], [0.572, 9.822, 21.394], [4.076, 2.048, 21.602], [0.655, 6.161, 17.64], [10.313, 0.043, 14.079], [9.285, 0.601, 19.531], [7.575, 0.576, 22.982], [8.713, 6.317, 15.94], [7.571, 9.822, 21.395], [3.884, 3.462, 17.577], [5.782, 9.01, 19.695], [2.463, 3.298, 19.737], [5.823, 6.983, 23.413], [7.542, 4.725, 19.346], [4.074, 0.574, 22.981], [9.308, 2.1, 18.164], [7.719, 9.695, 19.317], [2.322, 7.231, 18.035], [2.323, 8.413, 21.878], [9.324, 3.166, 21.898], [9.322, 4.54, 23.367], [2.325, 1.726, 23.418], [9.45, 7.354, 17.368], [5.824, 8.413, 21.878], [0.531, 9.919, 19.306], [2.319, 1.97, 18.044], [5.812, 2.475, 17.478], [5.692, 7.514, 17.549], [4.009, 4.65, 19.316], [3.943, 9.942, 19.294], [7.573, 5.832, 22.992], [4.073, 5.833, 22.992], [3.94, 8.65, 17.722], [9.323, 6.982, 23.413], [5.822, 9.787, 23.345], [2.847, 3.646, 15.058], [2.321, 4.54, 23.367], [5.824, 3.165, 21.899], [7.654, 3.346, 17.887], [4.455, 1.127, 18.408], [2.219, 0.608, 19.504], [0.573, 5.832, 22.991], [5.736, 3.457, 19.694], [4.071, 4.573, 21.413], [0.574, 0.576, 22.981], [0.452, 0.815, 17.764], [5.695, 1.263, 15.915], [7.61, 8.173, 17.974], [0.572, 4.574, 21.411], [5.823, 4.541, 23.366], [7.574, 4.574, 21.412], [2.296, 8.58, 19.746], [0.574, 2.051, 21.602], [9.326, 9.785, 23.346], [2.322, 6.982, 23.411], [2.988, 1.142, 13.978], [4.074, 7.296, 21.596], [0.572, 7.296, 21.594], [9.324, 8.412, 21.878], [2.262, 5.838, 19.539], [0.577, 3.269, 17.959], [2.325, 3.165, 21.898], [9.324, 1.725, 23.42], [7.573, 7.296, 21.595], [7.575, 2.05, 21.603], [8.89, 1.632, 16.187], [2.665, 0.355, 16.576], [0.459, 4.828, 19.205], [5.826, 1.725, 23.42], [2.324, 9.787, 23.346], [4.054, 6.035, 17.828], [9.432, 8.595, 19.741], [4.069, 9.821, 21.393], [7.686, 0.713, 13.998], [5.92, 3.944, 15.985], [2.128, 6.481, 13.464], [4.319, 10.307, 15.484], [3.582, 10.21, 12.204], [10.118, 8.529, 13.384], [9.13, 5.882, 18.943], [4.183, 4.962, 15.876], [9.333, 3.444, 19.82], [5.748, 6.524, 15.885], [7.531, 0.007, 16.013], [5.345, 10.316, 13.58], [9.194, 9.29, 16.208], [0.625, 10.326, 15.941], [9.476, 2.1, 14.108], [2.78, 4.225, 12.017], [5.956, 9.212, 16.163], [7.254, 0.692, 17.999], [7.61, 9.002, 12.814], [6.148, 6.046, 19.011], [2.776, 6.725, 15.97], [7.225, 5.474, 14.608]]}, "run_times": ["melt and quench of 2 cells with the learned potential PET-MAD, 64 runs (166 atoms): 2,068 to 4,930 s each on 4 vCPUs (AMD EPYC, Intel Xeon).", "r²SCAN relaxation in VASP, 128 runs (166 atoms): 1,004 to 11,550 s each on 16 vCPUs (AMD EPYC, Intel Xeon).", "HSE06 single point in VASP, 4 runs (166 atoms): 1,607 to 2,056 s each on 16 vCPUs (AMD EPYC, Intel Xeon)."]}